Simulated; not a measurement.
{"formula": "SrCuOSe", "space_group": "P6_3mc", "property": "plasma frequency and Fermi velocity", "method": {"name": "r²SCAN", "program": "The DFT code and BoltzTraP2 26.3.1", "known_error": "In our tests on 28 metals, its plasma frequencies missed the measured ones by 13% in the median and were mostly too high, most of all in the magnets Fe and FeSn, at 1.7 and 2.6 times the measured."}, "notes": ["BoltzTraP2 interpolated the bands from 280 irreducible k-points. The sums over the Fermi surface are at 300 K, without spin–orbit coupling. The plasma frequency is Drude's, unscreened. All electrons are taken to have one mean free path λ, which isn't calculated. Correlations that make electrons heavier are left out.", "These are the figures of the magnetic order that is given, and can change much with that order.", "The remaining notes are on the crystal's structure and ground state.", "r²SCAN binds monovalent Cu in oxides too weakly against divalent Cu and the metal, by about 0.1 eV for each Cu atom in our test against measurement. So it makes Cu₂O unstable against CuO and Cu, though the real one is stable."], "caution": "The crystal's structure or ground state is in some doubt; see the notes after the results.", "values": {"plasma_frequency_eV": 2.66, "rms_fermi_velocity_1e5_m_per_s": 2.87, "resistivity_times_mean_free_path_1e-16_ohm_m2": 21.1, "lowest_plasma_frequency_eV": 0.98, "highest_plasma_frequency_eV": 3.18, "resistivity_times_mean_free_path_along_best_axis_1e-16_ohm_m2": 14.8, "resistivity_times_mean_free_path_along_worst_axis_1e-16_ohm_m2": 136, "spin_polarisation_of_current_percent": -39}, "structure": {"cell": {"a": 3.981, "c": 11.528}, "sites": [["Sr", "2b", "1/3", "2/3", 0], ["Cu", "2a", 0, 0, 0.2225], ["O", "2a", 0, 0, 0.058], ["Se", "2b", "1/3", "2/3", 0.2899]], "relaxed_in": "r²SCAN", "starting_structure": "a calculated one from the Alexandria database"}, "ground_state": {"method": "r²SCAN", "program": "dft", "energy_above_hull_meV_per_atom": 104, "magnetic_order": "ferromagnetic", "kind_of_order_is_decided_in_this_method": false}, "notes_on_the_results": {"notes": ["The plasma frequency is 3.18 eV in the ab plane and 0.98 along c, with a root mean square of 2.66.", "The resistivity times λ is 14.8 × 10⁻¹⁶ Ω m² in the ab plane and 136 along c, with a harmonic mean of 21.1.", "The mean plasma frequency is 1.47 eV for the majority spin and 2.22 eV for the minority spin, which add in squares. In these sums the two spins have 0.21 and 0.44 states per eV and atom, with root-mean-square velocities of 2.82 and 2.90 × 10⁵ m/s. With one relaxation time, the current's spin polarisation is 39%, in favour of the minority spin.", "The remaining notes are on the crystal's structure and ground state.", "The magnetic order is undecided, since the lowest states are too close to rank with confidence. DFT often gives a metal weak moments that the real one lacks, so this one's may not be real."]}, "run_times": {"this_property": ["r²SCAN single point with band energies, 5 runs (8 atoms, 882 k-points, spin-polarised): from 21 s (bands at 57 k-points) to 58 s (bands at 320 k-points) on 16 vCPUs (AMD EPYC), summing to 3.2 min.", "BoltzTraP2, band interpolation and Boltzmann transport, 3 runs (8 atoms, 12 bands): from 6 s (57 irreducible k-points) to 7 s (280 irreducible k-points) on 4 vCPUs (AMD EPYC), summing to 19 s.", "Together these used 53 vCPU-minutes."]}}